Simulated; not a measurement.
{"material": "amorphous MgSiO₃ on monolayer MoS₂", "family": "amorphous insulators on monolayer channels", "design": {"channel": "MoS2", "host": "Si", "guest": "Mg", "share": 0.5, "nitrogen": 0}, "what": "one cell of amorphous MgSiO₃", "formula": "Mg24O72Si24", "method": "Quenched from the melt with the learned potential PET-MAD, which also gave the vibrations, and relaxed with its cell in r²SCAN (our DFT code). The gap with vibrations is from one snapshot, so its difference from the gap at rest is noisy. A gap is at Γ. It passes over one filled level for every 20 anions, and up to as many empty ones that are spread over fewer than ten atoms. The optical permittivity is from r²SCAN in VASP.", "check_against_measurements": {"summary": "This method failed its check, against 20 barriers for holes by photoemission on MoS₂ and WS₂ of one or more layers. A change of insulator was 1.31 eV off (root mean square), where 0.5 was allowed and predicting no change gives 1.28. The values were 1.0 eV off, and the worst, one each of TiO₂ and ZnO, 2.5 eV. Three changes of channel on silica were 0.95 eV off, against 0.57. Six conduction edges by internal photoemission were from 0.4 eV too low to 1.4 eV too high. These figures are from before hydrogen was tethered to the anions in the melt. The channel's gap, which the barrier for electrons subtracts, is unchecked, as are the density, the permittivity and the bonds.", "properties": {}}, "caveats": ["By our own rule, a cell is partly crystallised if its cations' strongest Bragg peak is over half a perfect crystal's. Glassy ones have 0.15 to 0.4 of it, and some lie between.", "The hybrid's gaps of these glasses can miss those of real films by about 2 eV either way. Silica's is 9.9 eV against a measured 8.9 (Afanas'ev and Stesmans, 2000)."], "quench_ps": 14.1, "partly_crystallised": false, "density_g_cm3": 2.587, "optical_permittivity_zz": 2.39, "gap_ev": {"r2scan": 4.572, "hse06": 5.672, "dielectric_dependent_pbe0": 8.116, "dielectric_dependent_pbe0_with_vibrations": 8.041}, "cations": {"Mg": {"anions_around": 4.667, "median_bond_angstrom": 2.024}, "Si": {"anions_around": 4.0, "median_bond_angstrom": 1.63}}, "largest_force_left_ev_angstrom": 0.07, "structure_from_learned_potential": {"lattice_angstrom": [[11.569, 0.0, 0.0], [0.0, 11.569, 0.0], [0.0, 0.0, 11.569]], "sites_fractional": [["O", 0.6384, 0.8983, 0.5899], ["O", 0.6516, 0.0039, 0.3934], ["O", 0.0589, 0.3245, 0.7805], ["O", 0.5036, 0.0811, 0.5634], ["O", 0.6663, 0.3683, 0.0543], ["Mg", 0.0955, 0.7043, 0.1802], ["Mg", 0.9303, 0.3971, 0.2389], ["O", 0.4927, 0.3198, 0.2133], ["O", 0.3249, 0.2224, 0.5745], ["Si", 0.787, 0.3234, 0.0036], ["O", 0.1125, 0.7796, 0.8165], ["O", 0.8954, 0.9755, 0.0353], ["Mg", 0.5093, 0.4747, 0.5371], ["O", 0.9841, 0.6823, 0.4386], ["Mg", 0.8787, 0.4496, 0.7417], ["O", 0.7579, 0.1889, 0.9569], ["Mg", 0.2591, 0.1714, 0.7204], ["O", 0.3155, 0.9109, 0.6558], ["O", 0.5873, 0.5117, 0.3903], ["Mg", 0.6922, 0.7411, 0.5123], ["Mg", 0.5141, 0.6709, 0.3007], ["Si", 0.3748, 0.9285, 0.7796], ["Mg", 0.0096, 0.3554, 0.9733], ["Si", 0.6281, 0.1429, 0.9234], ["Mg", 0.8279, 0.0113, 0.885], ["O", 0.4912, 0.2666, 0.4282], ["O", 0.9985, 0.8324, 0.1878], ["O", 0.1714, 0.3407, 0.1663], ["Mg", 0.4263, 0.6848, 0.8355], ["O", 0.8835, 0.2662, 0.6631], ["Si", 0.9902, 0.2049, 0.7329], ["O", 0.3345, 0.6794, 0.6901], ["O", 0.3127, 0.8475, 0.8831], ["Si", 0.1734, 0.4048, 0.8093], ["O", 0.7396, 0.3621, 0.4883], ["Mg", 0.0735, 0.6192, 0.8519], ["Si", 0.8322, 0.728, 0.7626], ["O", 0.0938, 0.1382, 0.6605], ["O", 0.0632, 0.5324, 0.2066], ["O", 0.5662, 0.1129, 0.0493], ["Mg", 0.0235, 0.0782, 0.9892], ["Mg", 0.0639, 0.025, 0.537], ["Si", 0.1729, 0.8431, 0.9261], ["Si", 0.1898, 0.47, 0.223], ["O", 0.4257, 0.4358, 0.9907], ["Si", 0.2659, 0.5764, 0.6235], ["O", 0.4056, 0.6619, 0.9947], ["O", 0.3356, 0.2138, 0.0412], ["O", 0.954, 0.5152, 0.6056], ["O", 0.179, 0.7607, 0.0376], ["Si", 0.9141, 0.937, 0.1696], ["O", 0.8538, 0.3865, 0.8962], ["Si", 0.7237, 0.4733, 0.4065], ["Mg", 0.6535, 0.8867, 0.762], ["Si", 0.5079, 0.0197, 0.1379], ["O", 0.3997, 0.9614, 0.074], ["O", 0.9512, 0.1194, 0.8358], ["O", 0.6413, 0.7776, 0.3542], ["O", 0.5477, 0.2446, 0.8754], ["O", 0.1509, 0.9775, 0.9493], ["Si", 0.4511, 0.2234, 0.2996], ["Mg", 0.1928, 0.8009, 0.668], ["O", 0.1121, 0.2184, 0.9939], ["Si", 0.4096, 0.5459, 0.0739], ["O", 0.5909, 0.9187, 0.1834], ["O", 0.6924, 0.6921, 0.7815], ["O", 0.5251, 0.3175, 0.6368], ["O", 0.2874, 0.3283, 0.7977], ["O", 0.3815, 0.7691, 0.2319], ["O", 0.7106, 0.472, 0.7005], ["Si", 0.4637, 0.2158, 0.5594], ["O", 0.0994, 0.861, 0.5357], ["O", 0.5124, 0.5658, 0.168], ["O", 0.7842, 0.5913, 0.4617], ["Si", 0.1065, 0.7433, 0.4608], ["Mg", 0.3525, 0.7977, 0.0719], ["O", 0.1756, 0.6583, 0.551], ["O", 0.9238, 0.0741, 0.4567], ["Mg", 0.4931, 0.2908, 0.0448], ["O", 0.5755, 0.6397, 0.5984], ["O", 0.2849, 0.541, 0.1464], ["O", 0.1244, 0.4727, 0.9225], ["O", 0.9499, 0.2632, 0.347], ["O", 0.1802, 0.519, 0.7221], ["Mg", 0.2786, 0.3431, 0.459], ["Mg", 0.6189, 0.4399, 0.1988], ["O", 0.9122, 0.6299, 0.8169], ["Si", 0.2352, 0.086, 0.3019], ["Mg", 0.4565, 0.381, 0.8264], ["Mg", 0.4489, 0.7934, 0.6014], ["Mg", 0.698, 0.3013, 0.6466], ["O", 0.289, 0.9608, 0.3315], ["O", 0.658, 0.0285, 0.8508], ["O", 0.7999, 0.9125, 0.2473], ["Si", 0.9831, 0.1284, 0.3422], ["Mg", 0.8443, 0.2236, 0.4943], ["O", 0.2244, 0.4519, 0.3538], ["O", 0.1221, 0.102, 0.3845], ["Si", 0.672, 0.902, 0.2974], ["O", 0.392, 0.7775, 0.4478], ["O", 0.5115, 0.542, 0.7885], ["O", 0.8956, 0.3206, 0.0947], ["O", 0.1963, 0.1063, 0.1692], ["O", 0.8244, 0.8615, 0.7982], ["Mg", 0.3041, 0.0587, 0.9776], ["Si", 0.6261, 0.5804, 0.7202], ["O", 0.8454, 0.7235, 0.6171], ["O", 0.4792, 0.0956, 0.2527], ["O", 0.7141, 0.135, 0.5745], ["Si", 0.6346, 0.0296, 0.5312], ["O", 0.9652, 0.0625, 0.2216], ["O", 0.3589, 0.0617, 0.8163], ["Si", 0.9026, 0.6172, 0.535], ["Si", 0.2088, 0.2302, 0.0931], ["Si", 0.3162, 0.8208, 0.3413], ["O", 0.1825, 0.7581, 0.3422], ["O", 0.3111, 0.2038, 0.332], ["O", 0.4909, 0.8462, 0.7721], ["O", 0.3409, 0.4812, 0.5583], ["O", 0.7736, 0.453, 0.2784]]}, "structure_after_r2scan": {"lattice_angstrom": [[11.806, -0.082, 0.1], [-0.082, 11.006, 0.113], [0.1, 0.113, 11.905]], "sites_fractional": [["O", 0.6362, 0.8878, 0.5808], ["O", 0.6603, 0.0081, 0.3875], ["O", 0.0533, 0.3222, 0.7816], ["O", 0.5018, 0.0713, 0.5452], ["O", 0.6709, 0.3723, 0.0575], ["Mg", 0.0993, 0.7149, 0.1821], ["Mg", 0.9309, 0.4077, 0.2379], ["O", 0.4934, 0.3246, 0.2121], ["O", 0.3191, 0.2116, 0.5683], ["Si", 0.7897, 0.3262, 0.0087], ["O", 0.1258, 0.776, 0.8195], ["O", 0.9063, 0.9742, 0.0398], ["Mg", 0.5086, 0.4653, 0.5266], ["O", 0.9879, 0.6782, 0.443], ["Mg", 0.8697, 0.4411, 0.7436], ["O", 0.7588, 0.1838, 0.9673], ["Mg", 0.2564, 0.1434, 0.711], ["O", 0.2887, 0.9527, 0.6775], ["O", 0.5901, 0.5153, 0.3853], ["Mg", 0.6948, 0.7352, 0.5074], ["Mg", 0.5204, 0.6661, 0.2947], ["Si", 0.378, 0.9393, 0.7775], ["Mg", 0.008, 0.3588, 0.9758], ["Si", 0.6301, 0.1426, 0.9311], ["Mg", 0.8254, 0.0076, 0.8972], ["O", 0.4785, 0.2743, 0.4249], ["O", 0.0074, 0.8467, 0.2032], ["O", 0.1731, 0.3401, 0.1696], ["Mg", 0.4197, 0.6881, 0.8368], ["O", 0.8794, 0.2595, 0.6684], ["Si", 0.9869, 0.1994, 0.7332], ["O", 0.3356, 0.6844, 0.6862], ["O", 0.3243, 0.8456, 0.8788], ["Si", 0.1719, 0.3952, 0.8087], ["O", 0.7298, 0.3584, 0.4886], ["Mg", 0.066, 0.6137, 0.8324], ["Si", 0.8268, 0.7291, 0.7534], ["O", 0.0864, 0.1344, 0.6585], ["O", 0.0704, 0.5383, 0.2064], ["O", 0.5634, 0.116, 0.0542], ["Mg", 0.0343, 0.0699, 0.9751], ["Mg", 0.0591, 0.0284, 0.5331], ["Si", 0.1884, 0.8419, 0.9233], ["Si", 0.1944, 0.4738, 0.223], ["O", 0.4262, 0.4361, 0.9898], ["Si", 0.2696, 0.575, 0.6224], ["O", 0.4136, 0.6711, 0.9968], ["O", 0.3338, 0.2163, 0.0466], ["O", 0.9476, 0.507, 0.6076], ["O", 0.1875, 0.7706, 0.0428], ["Si", 0.9168, 0.9451, 0.1743], ["O", 0.8566, 0.3879, 0.9007], ["Si", 0.7222, 0.4726, 0.4033], ["Mg", 0.6525, 0.8936, 0.7535], ["Si", 0.5062, 0.0185, 0.1447], ["O", 0.4004, 0.9596, 0.0827], ["O", 0.9512, 0.111, 0.8375], ["O", 0.6411, 0.7735, 0.3552], ["O", 0.5574, 0.251, 0.8803], ["O", 0.1693, 0.9854, 0.9352], ["Si", 0.4449, 0.2271, 0.2989], ["Mg", 0.1978, 0.8093, 0.665], ["O", 0.1113, 0.2216, 0.9984], ["Si", 0.4151, 0.5477, 0.0731], ["O", 0.5923, 0.9165, 0.1862], ["O", 0.6884, 0.6918, 0.7705], ["O", 0.5184, 0.3073, 0.6294], ["O", 0.2812, 0.3123, 0.7983], ["O", 0.3858, 0.7666, 0.2501], ["O", 0.7043, 0.4607, 0.7061], ["Si", 0.4545, 0.2088, 0.5512], ["O", 0.1031, 0.8619, 0.5354], ["O", 0.5175, 0.5678, 0.1617], ["O", 0.7878, 0.5902, 0.4602], ["Si", 0.1097, 0.7389, 0.4642], ["Mg", 0.3506, 0.7914, 0.0918], ["O", 0.1757, 0.6531, 0.5541], ["O", 0.9211, 0.0747, 0.4576], ["Mg", 0.4982, 0.2934, 0.0487], ["O", 0.5763, 0.628, 0.5949], ["O", 0.2925, 0.5452, 0.146], ["O", 0.1265, 0.473, 0.9156], ["O", 0.9477, 0.2788, 0.3553], ["O", 0.1844, 0.5114, 0.7181], ["Mg", 0.2746, 0.344, 0.4572], ["Mg", 0.6254, 0.4417, 0.1979], ["O", 0.907, 0.6293, 0.8068], ["Si", 0.2262, 0.0891, 0.3001], ["Mg", 0.4457, 0.3721, 0.8316], ["Mg", 0.4671, 0.7804, 0.5968], ["Mg", 0.6855, 0.2918, 0.6461], ["O", 0.284, 0.9642, 0.3353], ["O", 0.6571, 0.0217, 0.8632], ["O", 0.7987, 0.9065, 0.2389], ["Si", 0.9778, 0.1378, 0.3457], ["Mg", 0.8438, 0.2261, 0.5026], ["O", 0.2276, 0.4584, 0.3507], ["O", 0.1148, 0.1098, 0.3804], ["Si", 0.6749, 0.9017, 0.294], ["O", 0.3787, 0.7909, 0.4663], ["O", 0.5052, 0.5411, 0.7881], ["O", 0.8945, 0.3301, 0.0974], ["O", 0.19, 0.1005, 0.1707], ["O", 0.8207, 0.8674, 0.7909], ["Mg", 0.3221, 0.0615, 0.9742], ["Si", 0.62, 0.5727, 0.7188], ["O", 0.8429, 0.725, 0.6122], ["O", 0.478, 0.0934, 0.2579], ["O", 0.7105, 0.1268, 0.5768], ["Si", 0.6332, 0.0246, 0.5214], ["O", 0.952, 0.0785, 0.2273], ["O", 0.386, 0.0744, 0.8231], ["Si", 0.9013, 0.614, 0.5356], ["Si", 0.2066, 0.2285, 0.0932], ["Si", 0.3155, 0.8206, 0.3531], ["O", 0.1852, 0.7531, 0.3482], ["O", 0.307, 0.2087, 0.3261], ["O", 0.4875, 0.8545, 0.7504], ["O", 0.3436, 0.4811, 0.5535], ["O", 0.7732, 0.4547, 0.2791]]}, "run_times": ["r²SCAN and HSE06 on the channel in our DFT code, 2 runs (3 to 12 atoms): 8 to 30 s each on 16 vCPUs (AMD EPYC, Intel Xeon).", "melt, quench and vibrations of the glass with PET-MAD, 6 runs (120 atoms): 3,242 to 4,259 s each on 4 vCPUs (AMD EPYC).", "r²SCAN relaxation of the glass in our DFT code, 6 runs (120 atoms): 161 to 710 s each on 16 vCPUs (Intel Xeon).", "levels of the glass in our DFT code, once with HSE06 and twice with dielectric-dependent PBE0, 6 runs (120 atoms): 285 to 844 s each on 16 vCPUs (AMD EPYC, Intel Xeon).", "melt and quench of the film with PET-MAD, 16 runs (147 atoms): 1,619 to 2,814 s each on 4 vCPUs (AMD EPYC).", "relaxation of the sheet on the film with PET-MAD and D3, 16 runs (183 atoms): 581 to 711 s each on 4 vCPUs (AMD EPYC).", "r²SCAN+rVV10 relaxation of the stack in our DFT code, 16 runs (183 atoms): 52 to 337 s each on 16 vCPUs (AMD EPYC, Intel Xeon)."]}